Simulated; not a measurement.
{"formula": "ScNiPt6", "space_group": "P4/mmm", "property": "magnetic ground state among collinear orders", "method": {"name": "r²SCAN", "program": "dft", "known_error": "On metals of V to Ni other than oxides and halides in our tests, it told rightly whether a magnet has a net moment or is an antiferromagnet in 82 of 96, made strong magnets' net moments 14% too large on average, and gave moments to 13 of 22 that have no magnetic order. Its competing phases and elements may have used any of our builds. Put on one zero, their energies agreed within 0.13 meV per atom in nine of ten, but about one magnetic run in fifty ended in another state."}, "notes": ["The moments are spins alone, and a site's is that within a sphere whose radius is about 0.4 of its atom's shortest bond.", "The values with spin–orbit coupling rest on a further run, with no atom moved and the spins started along c. All the others leave it out.", "Plain r²SCAN's moments in the antiferromagnetic metals that we tested were about right where the measured ones are large, but 1 to 2 μB too high where those are about 2 μB or less. Plain r²SCAN also gives moments, small or large, to many metals that have no magnetic order."], "caution": "Some of these results are doubtful; see the notes after them.", "structure": {"cell": {"a": 3.913, "c": 7.879}, "sites": [["Sc", "1a", 0, 0, 0], ["Ni", "1b", 0, 0, 0.5], ["Pt", "1c", 0.5, 0.5, 0], ["Pt", "1d", 0.5, 0.5, 0.5], ["Pt", "4i", 0, 0.5, 0.2562]], "relaxed_in": "r²SCAN", "starting_structure": "a calculated one from the Alexandria database"}, "values": {"magnetic_order": "antiferromagnetic", "kind_of_order_is_decided_in_this_method": true, "net_moment_μB_per_formula_unit": 0.0, "site_moments_μB": {"Ni": [1.22, -1.22]}, "with_spin_orbit": {"sizes_of_spin_moments_μB": {"Ni": 1.16}}, "without_it_on_the_same_k_points": {"sizes_of_spin_moments_μB": {"Ni": 1.19}}, "list_of_orders": [{"order": "the ground state's order (spins opposed in half of the Ni–Ni pairs at 3.92 Å and all at 7.86 Å)", "energy_meV_per_magnetic_atom": -48}, {"order": "spins opposed in half of the Ni–Ni pairs at 3.92 Å and none at 7.86 Å", "energy_meV_per_magnetic_atom": -40}, {"order": "spins opposed in all of the Ni–Ni pairs at 3.92 Å and all at 7.86 Å", "energy_meV_per_magnetic_atom": -24}, {"order": "spins opposed in all of the Ni–Ni pairs at 3.92 Å and none at 7.86 Å", "energy_meV_per_magnetic_atom": -22}, {"order": "parallel spins", "energy_meV_per_magnetic_atom": 0}]}, "ground_state": {"method": "r²SCAN", "program": "dft", "energy_above_hull_meV_per_atom": 21}, "notes_on_the_results": {"notes": ["By their coarse meshes of k-points, the list's energies can be several meV off.", "Spins are opposed in half of the Ni–Ni pairs at 3.91 Å and in all at 5.53 Å. The spins form alternating (101) layers, 3.5 Å apart.", "This is the lowest state found from seven collinear starts. The list's distances and energies, per Ni, are from rougher runs with fewer k-points, on the structure relaxed from parallel spins. With the two compared states relaxed and with the full k-points, this state lies 43 meV per Ni below parallel spins. The list leaves out further states, from −15.8 up."]}}